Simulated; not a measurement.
{"formula": "MgNi2Fe3Sb(PO4)6", "space_group": "P1", "property": "Mössbauer parameters", "of": {"nucleus": "121Sb"}, "method": {"name": "r²SCAN", "program": "dft", "known_error": "In our tests its isomer shifts missed 16 measured ones by 0.5 mm/s on average, and its quadrupole couplings missed 83 measured ones of various elements, three of them Sb's, by 10% in the median."}, "notes": ["The parameters are for atoms at rest. Velocities are for the γ ray of 37.13 keV. They are calculated without the U, on the structure and in the magnetic order that r²SCAN+U gave. The coupling is eQVzz, for the ground level's tabulated quadrupole moment Q of −543 mb (Stone, IAEA, INDC(NDS)-0833, 2021).", "The hyperfine field rests on the calculated magnetic order, leaves out its orbital and dipolar parts, and isn't given as a value. At Sb in Pd₂MnSb it was 15% too large (Phys. Rev. C 13, OSTI 7362589).", "The isomer shift is against InSb, from the density at the nucleus by a straight line that is fitted to the measured shifts of 16 sites. In our tests that line put InSb itself at +0.47 mm/s, and not at zero. How well it ranks similar crystals hasn't been tested.", "Spin–orbit coupling is left out, which can move the gradients at and beside Sb. In our tests it moved some heavy elements' by next to nothing, and Bi's in Bi₂Se₃ by over half.", "The gradients are those of the magnetic state, whose order, uneven filling of the orbitals or slight distortion can give a site a gradient or an asymmetry that the structure's symmetry forbids.", "The remaining notes are on the crystal's structure and ground state.", "In our tests on oxides, the gap in r²SCAN with a U missed measured ones by 0.5 eV on average, and was about as often too wide as too narrow.", "r²SCAN+U can choose the wrong magnetic order, or give one to a crystal that really has none."], "caution": "Some of these results are doubtful; see the notes after them.", "values": {"sites": {"Sb": {"isomer_shift_mm_per_s": 9.29, "quadrupole_coupling_mm_per_s": 1.77, "Vzz_1e21_V_per_m2": -4.05, "asymmetry": 0.35, "Vzz_axis": "towards a neighbouring O", "contact_hyperfine_field_T": null}}}, "structure": {"cell": {"a": 8.362, "b": 8.495, "c": 8.536, "alpha": 61.89, "beta": 61.95, "gamma": 62.15}, "sites": [["Mg", "1a", -0.0002, -0.0014, 0.0019], ["Ni", "1a", 0.2689, 0.8608, 0.6383], ["Ni", "1a", 0.7464, 0.3703, 0.1421], ["Fe", "1a", 0.4093, 0.0125, 0.7813], ["Fe", "1a", 0.5955, 0.2231, 0.9894], ["Fe", "1a", 0.9019, 0.4961, 0.2855], ["Sb", "1a", 0.1113, 0.7118, 0.5035], ["P", "1a", 0.0004, 0.313, 0.6865], ["P", "1a", 0.1881, 0.1062, 0.1868], ["P", "1a", 0.2979, 0.5992, 0.0984], ["P", "1a", 0.5094, 0.4085, 0.5813], ["P", "1a", 0.715, 0.8998, 0.3906], ["P", "1a", 0.8152, 0.8061, 0.8976], ["O", "1a", 0.0149, 0.7868, 0.7289], ["O", "1a", 0.0692, 0.4701, 0.6545], ["O", "1a", 0.1519, 0.1134, 0.7088], ["O", "1a", 0.1605, 0.5016, 0.1517], ["O", "1a", 0.1819, 0.9458, 0.3874], ["O", "1a", 0.1927, 0.0367, 0.049], ["O", "1a", 0.2374, 0.6754, 0.2608], ["O", "1a", 0.27, 0.7747, 0.9218], ["O", "1a", 0.3472, 0.6142, 0.5654], ["O", "1a", 0.3638, 0.1502, 0.1323], ["O", "1a", 0.4286, 0.2671, 0.6143], ["O", "1a", 0.503, 0.4703, 0.0732], ["O", "1a", 0.516, 0.9174, 0.5341], ["O", "1a", 0.5736, 0.38, 0.7315], ["O", "1a", 0.6481, 0.865, 0.8393], ["O", "1a", 0.6577, 0.4378, 0.3821], ["O", "1a", 0.7357, 0.0841, 0.2262], ["O", "1a", 0.7887, 0.7436, 0.3117], ["O", "1a", 0.8157, 0.9518, 0.9533], ["O", "1a", 0.834, 0.6087, 0.0444], ["O", "1a", 0.8558, 0.2886, 0.8882], ["O", "1a", 0.8565, 0.8539, 0.4891], ["O", "1a", 0.933, 0.3628, 0.5307], ["O", "1a", 0.9947, 0.2618, 0.2176]], "relaxed_in": "r²SCAN+U (U = 2.4 eV on Ni and 2.5 eV on Fe)", "starting_structure": "a calculated one from the Materials Project"}, "ground_state": {"method": "r²SCAN+U", "program": "dft", "energy_above_hull_meV_per_atom": 76, "magnetic_order": "ferrimagnetic", "kind_of_order_is_decided_in_this_method": false}, "notes_on_the_results": {"notes": ["At Sb the calculation gives a contact hyperfine field of +6.3 T, counted as positive along the crystal's net spin moment.", "By Löwdin's projections, Sb's valence shell holds 0.93 s and 1.68 p electrons, of which the p orbital along the axis of Vzz holds 0.56 electrons, and the two across it 0.56 each on average. These counts move charge from anions to cations, so they compare only between sites with like neighbours, and to about 0.03 electron. In our tests an imbalance of under 0.2 electron followed the gradient poorly. In a few test crystals an s electron was worth about −19 mm/s of shift, and a p electron +1.", "By the DFT code in r²SCAN the crystal is a metal, with moments of up to 3.86 μB, so these values are of another state than the DFT code's in r²SCAN+U.", "The remaining notes are on the crystal's structure and ground state.", "The magnetic order is undecided, since the lowest states are too close to rank with confidence.", "The electrons with a U may settle in several states, and this is the lowest that a search found in this cell."]}, "run_times": {"this_property": ["r²SCAN single point, 3 runs (37 atoms, spin-polarised): from 97 s (3×3×3 k-mesh) to 13 min (6×6×6 k-mesh) on 16 vCPUs (AMD EPYC), summing to 26 min.", "r²SCAN single point with electric field gradients, 2 runs (37 atoms, spin-polarised): 8.2 min (5×5×5 k-mesh) and 9.4 min (6×6×6 k-mesh) on 16 vCPUs (AMD EPYC).", "Together these used 12 vCPU-hours."]}}